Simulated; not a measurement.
{"formula": "SrCaNiWO6", "space_group": "Pc", "property": "altermagnetism and spin splitting", "method": {"name": "r²SCAN+U (U = 2.4 eV on Ni and 3 eV on W)", "program": "dft", "known_error": "Its classing of a given order agreed with a second analysis for all 137 antiferromagnets in our tests, so it is as sure as the calculated order and structure."}, "notes": ["The values leave out spin–orbit coupling.", "The remaining notes are on the crystal's structure and ground state.", "In our tests on oxides of divalent Mn or Ni, the gap in r²SCAN with a U was mostly too narrow, by up to 1.8 eV.", "With spin–orbit coupling a gap in r²SCAN+U is usually too narrow, so it needn't be nearer the real one than the gap without.", "r²SCAN+U can choose the wrong magnetic order, or give one to a crystal that really has none."], "caution": "The crystal's structure or ground state is in some doubt; see the notes after the results.", "values": {"is_altermagnet": false, "largest_spin_moment_within_a_sphere_μB": 1.71, "best_other_order_less_best_altermagnet_meV_per_magnetic_atom": -9.3}, "structure": {"cell": {"a": 5.502, "b": 5.567, "c": 9.533, "beta": 125.19}, "sites": [["Sr", "2a", 0, 0.2231, 0], ["Ca", "2a", 0.4825, 0.2964, 0.497], ["Ni", "2a", 0.2444, 0.2474, 0.7492], ["W", "2a", 0.7458, 0.2488, 0.2504], ["O", "2a", 0.0674, 0.0519, 0.2906], ["O", "2a", 0.4443, 0.462, 0.2193], ["O", "2a", 0.5091, 0.0318, 0.7074], ["O", "2a", 0.5632, 0.2711, 0.009], ["O", "2a", 0.9023, 0.2364, 0.49], ["O", "2a", 0.9916, 0.4806, 0.7847]], "relaxed_in": "r²SCAN+U (U = 2.4 eV on Ni and 3 eV on W)", "starting_structure": "a calculated one from the Alexandria database"}, "ground_state": {"method": "r²SCAN+U", "program": "dft", "energy_above_hull_meV_per_atom": 12, "magnetic_order": "antiferromagnetic"}, "notes_on_the_results": {"notes": ["In the calculated order, spins are opposed in 2/3 of the Ni–Ni pairs at 5.51 Å and in half at 5.54 Å. The real crystal's pattern can be another.", "It isn't an altermagnet, since a translation takes one spin's atoms to the other's, which makes the two spins' bands the same at every k-point. Of the orders that were searched, the best altermagnet lies 9.3 meV per Ni higher. That compares the best order of each sort on the structure and k-points of the search's rougher runs, and so leaves out what each gains by relaxing.", "The remaining notes are on the crystal's structure and ground state.", "The ground state's band edges weren't searched for again with spin–orbit coupling, so its gap with that may be too wide."]}}